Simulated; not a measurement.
{"formula": "Cs2CuNbSe4", "space_group": "Fddd", "property": "a U for most anions' p and metals' d shells, and the gap", "method": {"name": "ACBN0, starting from the crystal as relaxed in r²SCAN+rVV10", "program": "Octopus 16.4; Quantum ESPRESSO 7.5", "run_in": "PBEsol+U by ACBN0", "as_run": ["Octopus calculated a U, less its J, for each shell below, from its own orbitals and occupations by ACBN0, self-consistently in PBEsol, without spin or spin–orbit coupling and with no atom moved."], "by_quantity": ["band gap: PBEsol with ACBN0's U's"], "in_general": "ACBN0 gives most anions' p shells and most metals' filled or filling d shells a U, from their Hartree–Fock energy, self-consistently in PBEsol without spin–orbit coupling. Its orbitals aren't orthogonalised, which can change gaps by 1 eV. A magnet starts from its ground state's order, and its orbitals' states aren't searched. On 67 crystals, four magnetic, our tests missed measured gaps by 0.5 eV on average, and by up to 2.4. Octopus calculates the U's and the bands, and Quantum ESPRESSO checks the gap with the same U's. Our own scripts read the gaps from them."}, "notes": ["Octopus calculated a U, less its J, for each shell below, from its own orbitals and occupations by ACBN0, self-consistently in PBEsol, without spin or spin–orbit coupling and with no atom moved.", "Hubbard U: Cu 3d 3.12, Nb 4d 0.35 and Se 4p 2.28 eV. No other shell gets one. A state counts towards a U by its share on that shell, so the U is smaller, often by half, where the shell's band mixes with another.", "The band edges were sought on the k-mesh, and at the ground state's own edges and nearest valleys."], "values": {"band_gap_by_ACBN0_in_eV": 1.89, "mean_U_of_the_most_electronegative_anion's_p_shell_by_ACBN0_in_eV": 2.3}, "structure": {"origin_choice": 2, "cell": {"a": 5.773, "b": 14.454, "c": 25.259}, "sites": [["Cs", "16g", 0.125, 0.125, 0.4461], ["Cu", "8a", 0.125, 0.125, 0.125], ["Nb", "8b", 0.125, 0.125, 0.625], ["Se", "32h", 0.1219, 0.2796, 0.9295]], "relaxed_in": "r²SCAN+rVV10", "starting_structure": "a measured one from the Crystallography Open Database"}, "notes_on_the_results": {"notes": ["Band gap: those U's give 1.89 eV (Quantum ESPRESSO, which checks it, gives 1.89 eV). It is indirect, and the least direct one is 2.27 eV. In plain PBEsol, on the same structure, the gap is 1.64 eV."]}, "run_times": {"this_calculation": ["Octopus, PBEsol ACBN0 self-consistent DFT+U ground state with a second run without U (16 atoms, 16 k-points, 34×76×46 real-space grid): 4.1 h on 32 vCPUs (Intel Xeon)."]}}